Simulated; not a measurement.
{"formula": "CuSc6I10", "space_group": "P-1", "property": "plasma frequency and Fermi velocity", "method": {"name": "r²SCAN+rVV10", "program": "The DFT code and BoltzTraP2 26.3.1", "known_error": "In our tests on 28 metals, its plasma frequencies missed the measured ones by 13% in the median and were mostly too high, most of all in the magnets Fe and FeSn, at 1.7 and 2.6 times the measured."}, "notes": ["BoltzTraP2 interpolated the bands from 568 irreducible k-points. The sums over the Fermi surface are at 300 K, without spin–orbit coupling. The plasma frequency is Drude's, unscreened. All electrons are taken to have one mean free path λ, which isn't calculated. Correlations that make electrons heavier are left out.", "The remaining notes are on the crystal's structure and ground state.", "r²SCAN binds monovalent Cu in halides too weakly against divalent Cu and the metal, by 0.3 to 0.5 eV for each Cu atom in our tests against measurement. So it makes the real CuCl, CuBr and CuI unstable, and halides with less Cu too stable."], "structure": {"cell": {"a": 7.16, "b": 9.128, "c": 9.159, "alpha": 107.15, "beta": 96.94, "gamma": 104.55}, "sites": [["Cu", "1a", 0, 0, 0], ["Sc", "2i", 0.0301, 0.7167, 0.9158], ["Sc", "2i", 0.1116, 0.0375, 0.7577], ["Sc", "2i", 0.3511, 0.1237, 0.164], ["I", "2i", 0.0877, 0.3697, 0.8179], ["I", "2i", 0.2093, 0.7351, 0.6466], ["I", "2i", 0.2667, 0.0901, 0.4626], ["I", "2i", 0.3568, 0.4525, 0.2733], ["I", "2i", 0.4544, 0.8142, 0.0942]], "relaxed_in": "r²SCAN+rVV10", "starting_structure": "a guess, made by putting other elements into another crystal's structure, and relaxing or resizing it with learned potentials"}, "values": {"plasma_frequency_eV": 1.19, "rms_fermi_velocity_1e5_m_per_s": 1.83, "resistivity_times_mean_free_path_1e-16_ohm_m2": 66.5, "lowest_plasma_frequency_eV": 0.89, "highest_plasma_frequency_eV": 1.39, "resistivity_times_mean_free_path_along_best_axis_1e-16_ohm_m2": 49.1, "resistivity_times_mean_free_path_along_worst_axis_1e-16_ohm_m2": 111}, "ground_state": {"method": "r²SCAN+rVV10", "program": "dft", "energy_above_hull_meV_per_atom": 9, "magnetic_order": "none"}, "notes_on_the_results": {"notes": ["The plasma frequency is 1.39 eV at 21° from a, 1.23 at 5° from [01−1] and 0.89 at 8° from [111], with a root mean square of 1.19. On their own k-mesh, these sums have 0.51 states per eV and atom at the Fermi level.", "The resistivity times λ is 49.1 × 10⁻¹⁶ Ω m² at 20° from a, 63.7 at 5° from [01−1] and 111 at 7° from [111], with a harmonic mean of 66.5.", "The remaining notes are on the crystal's structure and ground state.", "The ground state's Fermi level lies about 0.2 eV above a gap of about 0.5 eV, with 1 electron between them for every 17 atoms."]}, "run_times": {"this_property": ["r²SCAN+rVV10 single point with band energies, 5 runs (17 atoms, 96 k-points): from 38 s (bands at 320 k-points) to 63 s (bands at 568 k-points) on 16 vCPUs, summing to 4.2 min.", "BoltzTraP2, band interpolation and Boltzmann transport, 3 runs (17 atoms, 4 bands): from 3 s (88 irreducible k-points) to 4 s (568 irreducible k-points) on 4 vCPUs (AMD EPYC), summing to 10 s.", "Together these used 68 vCPU-minutes."]}}